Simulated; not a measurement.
{"formula": "K2NaZnH5", "space_group": "I4/mcm", "property": "spin–orbit splittings at the band edges", "method": {"name": "r²SCAN with spin–orbit coupling", "program": "dft", "known_error": "In our tests on 11 semiconductors with no atom heavier than tellurium, r²SCAN's split-off energies were typically 5% under the measured ones (in Carrier and Wei, arXiv:cond-mat/0403409), while its gaps are usually too narrow, and its spin splittings have had only one test against measurement (Sakano et al., arXiv:1205.3005)."}, "notes": ["The bands, and so the gap, were made self-consistent with spin–orbit coupling, with no atom moved.", "The crystal has an inversion, which with time reversal keeps every level twofold, so no band's spins are split.", "Coordinates of k are in the reciprocal axes of the conventional cell.", "The remaining notes are on the crystal's structure and ground state.", "The gap in r²SCAN is typically 20 to 30% too narrow, by our tests."], "structure": {"cell": {"a": 7.46, "c": 10.483}, "sites": [["K", "8h", 0.1813, 0.6813, 0], ["Na", "4a", 0, 0, 0.25], ["Zn", "4b", 0, 0.5, 0.25], ["H", "4c", 0, 0, 0], ["H", "16l", 0.1259, 0.6259, 0.3402]], "relaxed_in": "r²SCAN", "starting_structure": "a calculated one from the Alexandria database"}, "values": {"r²SCAN_gap_without_the_coupling_eV": 3.55, "r²SCAN_gap_with_the_coupling_eV": 3.55, "valence_top_at": "zone-boundary point k = (0, 0, 1)", "conduction_bottom_at": "Γ", "valence_spin_splitting_meV": 0, "valence_spin_splitting_coefficient_α_eV_Å": 0, "conduction_spin_splitting_meV": 0, "conduction_spin_splitting_coefficient_α_eV_Å": 0}, "ground_state": {"method": "r²SCAN", "program": "dft", "energy_above_hull_meV_per_atom": 62, "magnetic_order": "none"}, "notes_on_the_results": {"notes": ["Without the coupling, neither edge is a threefold level that lies clear of the other bands, so no split-off energy is given."]}, "run_times": {"this_property": ["r²SCAN+SOC single point with band energies (18 atoms, 3×3×3 k-mesh, with a search for the band edges over many further k-points): 9 s on 16 vCPUs (Intel Xeon)."]}}